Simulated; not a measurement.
{"formula": "Ti5Ni2Zn4", "space_group": "Pbam", "property": "plasma frequency and Fermi velocity", "method": {"name": "r²SCAN", "program": "The DFT code and BoltzTraP2 26.3.1", "known_error": "In our tests on 28 metals, its plasma frequencies missed the measured ones by 13% in the median and were mostly too high, most of all in the magnets Fe and FeSn, at 1.7 and 2.6 times the measured."}, "notes": ["BoltzTraP2 interpolated the bands from 324 irreducible k-points. The sums over the Fermi surface are at 300 K, without spin–orbit coupling. The plasma frequency is Drude's, unscreened. All electrons are taken to have one mean free path λ, which isn't calculated. Correlations that make electrons heavier are left out.", "These are the figures of the magnetic order that is given, and can change much with that order.", "The remaining notes are on the crystal's structure and ground state.", "r²SCAN can give a metal moments that are too large, or that the real one lacks, and can choose the wrong order."], "caution": "The crystal's structure or ground state is in some doubt; see the notes after the results.", "structure": {"cell": {"a": 6.802, "b": 15.744, "c": 2.984}, "sites": [["Ti", "2a", 0, 0, 0], ["Ti", "4g", 0.1337, 0.4234, 0], ["Ti", "4g", 0.2441, 0.7187, 0], ["Ni", "4h", 0.0472, 0.3063, 0.5], ["Zn", "4h", 0.0652, 0.8496, 0.5], ["Zn", "4h", 0.2048, 0.5708, 0.5]], "relaxed_in": "r²SCAN", "starting_structure": "a calculated one from the Alexandria database"}, "values": {"plasma_frequency_eV": 2.49, "rms_fermi_velocity_1e5_m_per_s": 2.31, "resistivity_times_mean_free_path_1e-16_ohm_m2": 21.7, "lowest_plasma_frequency_eV": 1.1, "highest_plasma_frequency_eV": 3.7, "resistivity_times_mean_free_path_along_best_axis_1e-16_ohm_m2": 11.4, "resistivity_times_mean_free_path_along_worst_axis_1e-16_ohm_m2": 73.0, "spin_polarisation_of_current_percent": -4}, "ground_state": {"method": "r²SCAN", "program": "dft", "energy_above_hull_meV_per_atom": 0, "magnetic_order": "ferromagnetic", "kind_of_order_is_decided_in_this_method": false}, "notes_on_the_results": {"notes": ["The plasma frequency is 3.70 eV along c, 1.94 along a and 1.10 along b, with a root mean square of 2.49.", "The resistivity times λ is 11.4 × 10⁻¹⁶ Ω m² along c, 27.1 along a and 73.0 along b, with a harmonic mean of 21.7.", "The mean plasma frequency is 1.72 eV for the majority spin and 1.80 eV for the minority spin, which add in squares. In these sums the two spins have 0.30 and 0.35 states per eV and atom, with root-mean-square velocities of 2.35 and 2.27 × 10⁵ m/s. With one relaxation time, the current's spin polarisation is 4%, in favour of the minority spin.", "The remaining notes are on the crystal's structure and ground state.", "The magnetic order is undecided, since the lowest states are too close to rank with confidence."]}, "run_times": {"this_property": ["r²SCAN single point with band energies, 5 runs (22 atoms, 336 k-points, spin-polarised): from 72 s (bands at 320 k-points) to 1.9 min (bands at 128 k-points) on 16 vCPUs, summing to 7.8 min.", "BoltzTraP2, band interpolation and Boltzmann transport, 3 runs (22 atoms, 28 bands): from 4 s (54 irreducible k-points) to 6 s (324 irreducible k-points) on 4 vCPUs (Intel Xeon), summing to 14 s.", "Together these used 2.1 vCPU-hours."]}}